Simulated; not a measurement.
{"formula": "LiHg2Br5", "space_group": "P1", "property": "orbital make-up of the electronic states", "method": {"name": "r²SCAN+rVV10, with Löwdin's projections of the states", "program": "our DFT code", "known_error": "In our tests on 61 crystals, our DFT code and VASP agreed within 0.05 eV on a centre and 1 point on a share nine times in ten, but another choice of orbitals often changes a share by 10 to 60% of itself, and typically moves a centre by 0.1 eV, or by 0.3 for an early metal's d and 0.7 for a metal's p."}, "notes": ["Our DFT code projects the states on free atoms' orbitals, made orthogonal by Löwdin's method, and our own script averages over energy, so counts and shares are approximate.", "A shell's centre is the mean energy of the middle 80% of its filled states, over all its element's atoms, and its marks are the means around their 10% and 90% points. Its count includes its share of the bonds, so a formally empty shell has one too.", "Energies are from the valence-band top, and states are counted down to −17 eV. A shell may have gaps between its marks, so its centre is a mean and needn't be a level. Weight in a distant band can pull a mark far out, and the centre too.", "The shares of the highest filled and the lowest empty state are means over any states that are degenerate with them. Those within 0.3 eV can differ, since a flatter band nearby can outweigh that state.", "These states are calculated without spin–orbit coupling, which would split Br 4p and Hg 5d.", "The remaining notes are on the crystal's structure and ground state.", "The gap of a halide in r²SCAN+rVV10 is typically 25 to 35% too narrow, by our tests."], "caution": "Some of these results are doubtful; see the notes after them.", "structure": {"cell": {"a": 6.852, "b": 5.584, "c": 6.87, "alpha": 71.43, "beta": 82.86, "gamma": 69.11}, "sites": [["Li", "1a", 0, 0, 0], ["Hg", "1a", 0.5542, 0.5383, 1.0062], ["Hg", "1a", 0.9965, 0.5036, 0.4735], ["Br", "1a", 0.2317, 0.7646, 0.3548], ["Br", "1a", 0.352, 0.985, 0.7788], ["Br", "1a", 0.6208, 1.0626, 0.2229], ["Br", "1a", 0.7595, 0.2593, 0.6447], ["Br", "1a", 0.977, 0.5118, 0.0165]], "relaxed_in": "r²SCAN+rVV10", "starting_structure": "a calculated one from the Alexandria database"}, "values": {"filled_shells": {"Hg 5d": {"electrons_per_atom": 9.9, "centre_eV": -5.74, "lower_mark_eV": -6.4, "upper_mark_eV": -4.7}, "Br 4p": {"electrons_per_atom": 5.5, "centre_eV": -1.44, "lower_mark_eV": -3.8, "upper_mark_eV": -0.3}}, "shares_within_0.3_eV_of_the_valence_band_top_percent": {"Br 4p": 95, "Hg 5d": 4, "the rest": 2}, "shares_within_0.3_eV_of_the_conduction_band_bottom_percent": {"Br 4p": 42, "Hg 5d": 4, "the rest": 53}, "shares_of_the_highest_filled_state_percent": {"Br 4p": 97, "Hg 5d": 2, "the rest": 1}, "shares_of_the_lowest_empty_state_percent": {"Br 4p": 41, "Hg 5d": 5, "the rest": 53}}, "ground_state": {"method": "r²SCAN+rVV10", "program": "our DFT code", "energy_above_hull_meV_per_atom": 53, "magnetic_order": "none"}, "notes_on_the_results": {"notes": ["The rest of the states lies in shells that aren't named, such as most elements' outer s, or in no orbital, as between the atoms. At the conduction-band bottom it is so large that the named shells are a poor description. Most metals' empty p shells aren't projected on, so their neighbours' counts and shares take in part of that weight.", "The remaining notes are on the crystal's structure and ground state.", "The crystal's relaxation moved far from the starting structure."]}, "run_times": {"this_property": ["Our DFT code, r²SCAN+rVV10 single point with density of states (8 atoms, 80 k-points, 891-point k-mesh for the density of states): 92 s on 16 vCPUs (Intel Xeon)."]}}